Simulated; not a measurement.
{"formula": "La4O4SeS2", "space_group": "Amm2", "property": "large polarons", "method": {"name": "r²SCAN, by Fröhlich's model and Feynman's solution of it, from the band masses, the Born charges and the vibrations at Γ", "program": "dft", "known_error": "In our tests on six simple semiconductors and halides, the electrons' coupling lay within 20% of the value that follows from measurements in five (listed by Devreese, arXiv:cond-mat/0004497) and was half of it in CuCl (whose measured phonon we took from memory), and holes, edges of d or f bands and compounds of Pb, Bi or Po weren't tested."}, "notes": ["Spin–orbit coupling is left out. Where an edge is made of the levels of Se, other than s levels, it can change that carrier's mass severalfold, and the other values change with the mass.", "Masses are in electron masses, at the polar phonons' energy from each band edge, and α is the Fröhlich coupling. The model leaves out short-range forces, which can trap a carrier whatever its α.", "Here k is in the reciprocal vectors of the cell that is given.", "The remaining notes are on the crystal's structure and ground state.", "The gap in r²SCAN is typically 20 to 30% too narrow, by our tests."], "values": {"electron_frohlich_coupling": 1.87, "electron_polaron_binding_meV": 82, "electron_polaron_mass_m_e": 0.75, "hole_frohlich_coupling": 2.69, "hole_polaron_binding_meV": 116, "hole_polaron_mass_m_e": 2.4, "mean_longitudinal_polar_phonon_meV": 42}, "structure": {"cell": {"a": 8.531, "b": 4.068, "c": 13.026}, "sites": [["La", "2a", 0, 0, 0], ["La", "2b", 0.5, 0, 0.011], ["La", "4c", 0.2392, 0, 0.6866], ["O", "2a", 0, 0, 0.5892], ["O", "2b", 0.5, 0, 0.6118], ["O", "4c", 0.246, 0, 0.0866], ["Se", "2a", 0, 0, 0.3113], ["S", "4c", 0.3735, 0, 0.3504]], "relaxed_in": "r²SCAN", "starting_structure": "a calculated one, made by putting other elements into a structure from the Materials Project or the Crystallography Open Database and relaxing it with the learned potential PET-OMat"}, "ground_state": {"method": "r²SCAN", "program": "dft", "energy_above_hull_meV_per_atom": 2, "magnetic_order": "none"}, "notes_on_the_results": {"notes": ["ε∞ is 5.62 and ε₀ is 17.4, and 1/ε∞ − 1/ε₀, as a mean over directions, is 0.121. The longitudinal polar modes that screen most lie between 20 and 62 meV. One mean stands for them only roughly.", "Electrons, at the zone-boundary point k = (0.5, 0, 0): the conductivity mass is 0.43, and α uses ⟨√m⟩² = 0.65. Summed over the polar modes, α is 1.87, and with a mean phonon of 43 meV the length √(ħ/2mω) is 11.6 Å. The polaron is bound by 82.3 meV, and its mass is 0.75. With the band's anisotropy, the coupling is taken to add to the polaron's mass as α = 2.71 would in a round band. By direction and band, the masses run from about 0.17 to 2.2 or more, so one mass stands for them only roughly.", "Holes, at the zone-boundary point k = (0.5, 0, 0): the conductivity mass is 1.2, and α uses ⟨√m⟩² = 1.4. Summed over the polar modes, α is 2.69, and with a mean phonon of 41 meV the length √(ħ/2mω) is 8.1 Å. The polaron is bound by 116 meV, and its mass is 2.4. With the band's anisotropy, the coupling is taken to add to the polaron's mass as α = 3.30 would in a round band. By direction and band, the masses run from about 0.57 to 3.4 or more, so one mass stands for them only roughly."]}, "run_times": {"this_property": ["r²SCAN DFPT Γ-point phonons, permittivity and Born charges with their ground state (11 atoms, 80 k-points, 300-point k-mesh for the density and further k-points of its own for the field's response): 3.6 min on 4 vCPUs (AMD EPYC).", "r²SCAN single point with band energies, 2 runs (11 atoms, 48 k-points): 16 s (bands at 7 k-points) and 33 s (bands at 56 k-points) on 4 vCPUs (AMD EPYC).", "Together these used 18 vCPU-minutes."]}}